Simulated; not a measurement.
{"formula": "CaP2O6", "space_group": "Cc", "property": "point defect", "of": {"defect": "O vacancy", "site": ["O", "4a", 0.1565, 0.2236, 0.6451]}, "method": {"name": "r²SCAN supercell at one k-point, searched from several starting structures in PBEsol, corrected for its size, and set against HSE06's band edges", "program": "VASP 6.6.1, with our DFT code for the band edges and the permittivity, and pydefect 0.10.1 for the correction", "known_error": "Seven anion vacancies' levels were 0.6 eV from measured ones on average; formation energies were 0.5 eV off for Schottky and Frenkel pairs, nearly all in halides, and a like calculation of neutral oxygen vacancies was 0.8 eV off."}, "notes": ["The remaining notes are on the crystal's structure and ground state.", "A real form can lie above another if it is made at high pressure or temperature. DFT can also misrank two forms, as r²SCAN puts rutile above anatase, and hcp Co above bcc.", "The gap in r²SCAN is typically 20 to 30% too narrow, by our tests."], "caution": "Some of these results are doubtful; see the notes after them.", "values": {"host_band_gap_eV": 7.69, "stable_charges": [2, 0], "further_charges_may_be_stable": true, "transition_levels": [{"charges": "+2/0", "above_valence_band_eV": 2.88, "below_conduction_band_eV": 4.81}], "formation_energy_with_fermi_level_at_valence_band_top_eV": {"+2": -4.44, "+1": -0.76, "0": 1.32}, "formation_energy_with_fermi_level_in_mid_gap_eV": 1.32, "growth_for_these_energies": {"favours_the_defect": "most", "chemical_potentials_from_elements_at_0_K_eV": {"O": -3.08}, "in_equilibrium_with": ["elemental P", "solid Ca₄P₆O₁₉ from the Materials Project", "solid Ca₂P₆O₁₇ from the Materials Project"]}, "opposite_growth": {"chemical_potentials_from_elements_at_0_K_eV": {"O": -1.1}, "in_equilibrium_with": ["O₂ gas at 1000 K and 1 bar"], "adds_to_formation_energy_eV": 1.98}}, "structure": {"cell": {"a": 13.694, "b": 20.015, "c": 6.757, "beta": 94.62}, "sites": [["Ca", "4a", 0, 0.0526, 0], ["Ca", "4a", -0.0005, 0.432, 0.508], ["Ca", "4a", 0.2429, 0.3096, 0.5157], ["Ca", "4a", 0.2569, 0.1919, 0.9923], ["P", "4a", 0.0733, 0.2939, 0.1738], ["P", "4a", 0.0854, 0.1681, 0.6642], ["P", "4a", 0.1696, 0.0703, 0.3736], ["P", "4a", 0.1854, 0.4452, 0.8353], ["P", "4a", 0.3173, 0.445, 0.1964], ["P", "4a", 0.3497, 0.0674, 0.6288], ["P", "4a", 0.4196, 0.1774, 0.3646], ["P", "4a", 0.4368, 0.3131, 0.8367], ["O", "4a", 0.0163, 0.2299, 0.2362], ["O", "4a", 0.0295, 0.3059, 0.951], ["O", "4a", 0.0558, 0.3516, 0.3047], ["O", "4a", 0.0768, 0.146, 0.873], ["O", "4a", 0.1029, 0.0159, 0.2922], ["O", "4a", 0.109, 0.4895, 0.9065], ["O", "4a", 0.1126, 0.1048, 0.5414], ["O", "4a", 0.1565, 0.2236, 0.6451], ["O", "4a", 0.1522, 0.3902, 0.6963], ["O", "4a", 0.1785, 0.2745, 0.1696], ["O", "4a", 0.2069, 0.1196, 0.2351], ["O", "4a", 0.2505, 0.4124, 0.0183], ["O", "4a", 0.2586, 0.0347, 0.502], ["O", "4a", 0.2658, 0.4856, 0.7288], ["O", "4a", 0.3183, 0.1124, 0.7867], ["O", "4a", 0.3172, 0.4007, 0.3732], ["O", "4a", 0.3396, 0.2787, 0.8297], ["O", "4a", 0.3515, 0.2301, 0.4209], ["O", "4a", 0.4037, 0.1073, 0.4674], ["O", "4a", 0.4174, 0.0121, 0.6981], ["O", "4a", 0.4175, 0.4629, 0.1406], ["O", "4a", 0.4217, 0.1623, 0.1483], ["O", "4a", 0.4393, 0.3802, 0.745], ["O", "4a", 0.4789, 0.3134, 0.0656]], "relaxed_in": "r²SCAN", "starting_structure": "a measured one from the Crystallography Open Database"}, "ground_state": {"method": "r²SCAN", "program": "our DFT code", "energy_above_hull_meV_per_atom": 18, "magnetic_order": "none"}, "notes_on_the_results": {"notes": ["Charges from +2 to 0 were calculated, in a supercell of 144 atoms whose images lie 13.5 Å apart. There, at one mean-value k-point, away from Γ, VASP relaxed eight defect structures with PBEsol, and then, with r²SCAN, the best at each charge that the defect held. A relaxation stops, often at its first step in the second functional, once it is predicted to gain under 4 meV more in the first or 8 meV in the second, and that gain is counted. One that runs out of steps may have up to 50 meV left. The size correction (after Kumagai and Oba) uses a static permittivity of 5.8 to 13.6 by axis. Of three sites it is on the one that is lowest at a charge of +2, by 0.64 and 2.41 eV in PBEsol. Its other charges were started only there, and on another site its levels may differ. Of the 24 sites that O has, only three were calculated.", "Aligned by the mean electrostatic potential, HSE06's valence-band top lies 0.84 eV below r²SCAN's, and its conduction-band bottom 0.35 eV above r²SCAN's, whose gap is 6.50 eV with the supercell's settings. Unless it is said below, a deep level stays put while those edges move, so its depth changes by that edge's shift.", "The level (+2/0) takes more than one electron at once (negative U), and there the charge +1 lies 0.81 eV higher.", "At a charge of +2, one P atom nearby moves 1.3 Å away from the site, and then has 4 O at 1.46 to 1.66 Å. At a charge of 0, its nearest P (at first 1.49 Å away) moves about 0.3 Å inwards.", "These energies put the crystal 2 meV per atom above its competing phases of other formulas, which is within the functional's error, so it is taken as level with them, which narrows the chemical potentials' range or fixes them.", "No run was made at a negative charge, since the search stops where PBEsol shows no level of the defect's own for more electrons, so such a state isn't ruled out.", "O₂ is taken as no richer than at 1000 K and 1 bar, and all else is at 0 K. With the Fermi level less than 2.22 eV above the valence-band top its energy is below zero, so it would form until it had pushed the Fermi level back.", "Only the nearest neighbours are listed, so longer bonds may be left out. HSE06 often makes so wide a gap too narrow, by a few tenths of an eV or, in the widest, by over 2 eV, so levels may lie further from one edge or both than is given, and one just inside the true gap may be missed. The edges' error also passes into the formation energies of charged states, and of those with a shallow or localised carrier.", "The remaining notes are on the crystal's structure and ground state.", "The crystal lies 18 meV per atom above another structure of this formula, a measured one (COD 4000621) in space group Cc too but with its atoms arranged differently."]}, "run_times": {"this_property": ["Our DFT code, r²SCAN single point (72 atoms, 12 k-points): 14 s on 16 vCPUs (AMD EPYC).", "Our DFT code, HSE06 single point with band energies (72 atoms, 6 k-points, bands at 1 k-point): 6.5 min on 32 vCPUs (AMD EPYC).", "Our DFT code, r²SCAN single point with band energies (72 atoms, 24 k-points, bands at 4 k-points): 42 s on 16 vCPUs (AMD EPYC).", "Our DFT code, r²SCAN DFPT Γ-point phonons, permittivity and Born charges with their ground state (72 atoms, 12 k-points, further k-points of its own for the field's response): 9.6 min on 16 vCPUs (AMD EPYC).", "pydefect, finite-size charge corrections, 8 runs: 3 to 4 s each on 4 vCPUs, summing to 25 s.", "Its runs, timed or not, include those on the perfect crystal, and any on an element, but not those behind its hull of competing phases."]}}